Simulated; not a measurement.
{"formula": "Al5O3N3", "space_group": "Pmm2", "property": "Pockels effect", "method": {"name": "r²SCAN perturbation theory for χ⁽²⁾, the Raman tensors, the Born charges and the vibrations at Γ, in a clamped cell at 0 K and at low optical frequency", "program": "The DFT code for χ⁽²⁾, the Raman tensors and the refractive indices for the vibrations, the Born charges and the clamped permittivity for the crystal's structure, with our own scripts for combining those by Veithen, Gonze and Ghosez's formula", "known_error": "In our tests on ten bulk crystals with gaps over 1.5 eV in r²SCAN, a main entry was typically 16% from the measured one and 0.6 to 1.3 times it, but three or four times off against films of AlN and GaN, and other entries were rougher."}, "notes": ["r is in Voigt's notation, with x, y and z along a, b and c. Symmetry gives the entries that aren't listed, and all change sign in the inverted crystal.", "Each largest value is over all polarisations of the light and directions of the field. The field's sense, which isn't given, is the one that makes r positive, and its parts' signs follow that.", "A field E changes the refractive index n by −n³rE/2.", "The remaining notes are on the crystal's structure and ground state.", "The gap in r²SCAN is typically 20 to 30% too narrow, by our tests."], "structure": {"cell": {"a": 3.059, "b": 9.286, "c": 4.369}, "sites": [["Al", "1a", 0, 0, 0], ["Al", "2g", 0, 0.3354, 0.0098], ["Al", "2h", 0.5, 0.1653, 0.5042], ["O", "1b", 0, 0.5, 0.8452], ["O", "2h", 0.5, 0.3075, 0.2291], ["N", "1c", 0.5, 0, 0.2529], ["N", "2g", 0, 0.1696, 0.7497]], "relaxed_in": "r²SCAN", "starting_structure": "a calculated one from the Alexandria database"}, "values": {"largest_r_pm_per_V": 0.81, "largest_n3r_pm_per_V": 5.25, "largest_n3r_over_the_permittivity_along_the_field_pm_per_V": 0.82, "of_the_largest_r": {"light_polarised": "along a", "field": "along c", "electrons_part_pm_per_V": 0.06, "ions_part_pm_per_V": 0.75, "clamped_permittivity_along_the_field": 6.38, "vibrations_that_give_most": [{"frequency_cm-1": 676, "part_pm_per_V": 0.45, "kinetic_energy": "62% on N and 32% on Al"}, {"frequency_cm-1": 698, "part_pm_per_V": 0.13, "kinetic_energy": "47% on Al, 37% on O and 17% on N"}]}, "r_pm_per_V": {"r13": 0.81, "r23": -0.66, "r51": 0.59, "r42": -0.58, "r33": -0.39}, "electrons_parts_pm_per_V": {"r13": 0.06, "r23": -0.03, "r51": 0.06, "r42": -0.03, "r33": -0.24}, "ions_parts_pm_per_V": {"r13": 0.75, "r23": -0.62, "r51": 0.54, "r42": -0.55, "r33": -0.15}, "refractive_indices_for_light_polarised": {"along a": 1.865, "along b": 1.807, "along c": 1.846}}, "ground_state": {"method": "r²SCAN", "program": "dft", "energy_above_hull_meV_per_atom": 117, "magnetic_order": "none"}, "notes_on_the_results": {"notes": ["The electrons' response keeps r²SCAN's own gap, which is about 4.2 eV on its k-mesh, though a mesh can miss the band edges. The cell is clamped, as above its acoustic resonances, so the part that a piezoelectric strain adds is left out.", "The product n³r is largest for about the same light and field as r.", "The ratio of n³r to the clamped permittivity along the field is largest for about the same light and field as r.", "The structure was relaxed with older ones. The vibrations and the Born charges have the older ones too."]}, "run_times": {"this_property": ["r²SCAN DFPT Γ-point phonons, permittivity and Born charges with their ground state (11 atoms, 72 k-points, further k-points of its own for the field's response): 29 s on 16 vCPUs (AMD EPYC).", "r²SCAN DFPT Raman tensors and χ⁽²⁾ with their ground state (11 atoms, 40 k-points, further k-points of its own for the field's response): 1.8 min on 16 vCPUs (Intel Xeon).", "Together these used 36 vCPU-minutes."]}}